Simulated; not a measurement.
{"series": "the passivants of one N vacancy (at N267, a vacancy of N) in a stack of Si₃N₄ on the polar faces of GaN, by the passivant", "what_changes": "the passivant", "about": "These values are gathered from the members' own records, and the series may have further members that aren't given here. A pair of members is compared in the methods that have both. The methods disagree on it if two put it in opposite orders, each by more than any stated margin, and it's otherwise too close to tell if one is within that margin. Signs are counted likewise. A percentage is null where the mean size is within the margin. Agreement between methods doesn't show that they're right.", "quantities": [{"quantity": "the binding energy against the free atoms or radicals, in eV, with the Fermi level at mid-gap in GaN", "methods_and_checks": ["Plane-wave PAW DFT, with waves that fade out about a cutoff of 510 eV and end at 561, the one k-point (¼, ¼, ¼) and 0.01 eV of Gaussian smearing. The meta-GGA r²SCAN and the screened hybrid HSE06 each relaxed all the atoms, at a fixed lattice. The learned potential PET-MAD proposed the forms. Each defect is in its lowest held charge, and a group such as OH is whole unless a note says otherwise. A layer's band edges are calculated apart, in the same functional on a k-mesh, and lined up by the potential at its inner atoms. They are the bulk material's, and lack a thin layer's confinement, though a monolayer's are those of the lone sheet. A crystal's have r²SCAN's shift from spin–orbit coupling, which nothing else has, and a glass's lie in the tails of its bands. Against 10 measured activation energies of H₂'s reaction with dangling bonds and of the H's loss, with zero-point terms, HSE06 was 0.35 eV off on average (16% of their size). That missed our marks, but beat predicting no change between like cases. The others' mean misses were: HISS 0.36 eV (17%), r²SCAN 0.39 eV (18%). At the Si and Ge of a channel, its barriers counted from H₂ in the gas were on average 0.33 eV too low (21%), and its energies to free an H atom 0.48 eV too high (18%). Some of the measured barriers count from H₂ dissolved in the oxide, which could move that first error by 0.1 eV (6%) either way. Those are all in Si, SiGe, SiC or SiO₂, and no other material's, passivant's or step's energy was checked. r²SCAN's anharmonic X–H stretches were on average 2.6% from 12 measured ones, some of them on free surfaces. That failed our check, as it did no better between like cases than predicting no change. Against 10 measured levels of dangling bonds at Si and SiC under SiO₂, HSE06 was 0.58 eV off on average (28% of the gap). That failed our check, as it did no better between like cases than predicting no change. On Si its +1/0 levels were on average 0.31 eV too low (28%), and its 0/−1 levels 0.13 eV too high (12%). On SiC those of a C adatom over a second-layer C, which may not be the measured centre, were 2.01 eV too high (62%). On the hollow site, which was tried afterwards, its +1/0 level was 0.43 eV too low (13%), and its 0/−1 level 0.92 eV too high (28%). Against 46 measured levels of main-group defects in bulk crystals, placed in the middle of such stacks' channels, HSE06 gave a value for 43, and was 0.13 eV off on average (7% of the gap). That missed our marks, but beat predicting no change between like cases. Against 24 measured levels of transition metals placed likewise, HSE06 was 0.18 eV off on average (13% of the gap). That passed our check. Against 9 measured levels in insulators, which are less surely assigned, HSE06 gave a value for 7, and was 0.54 eV off on average (8% of the insulator's calculated gap), mostly too low. That missed our marks, but beat predicting no change between like cases. Against 36 measured valence offsets at insulators, HSE06 was 0.73 eV off on average (36% of their size), mostly too low. That missed our marks, but beat predicting no change between like cases. HSE06's isotropic hyperfine couplings were a median of 22% from 9 measured ones. That missed our marks, but beat predicting no change between like cases. For Si₃N₄ on the polar faces of GaN, the HSE06 barrier for holes from amorphous Si₃N₄ into GaN, at its (0001) face, is 0.10 eV (23%) over the median of 4 laboratories' measurements, which span 1.6 eV. For Si₃N₄ on the polar faces of GaN, the HSE06 barrier for holes from GaN into amorphous Si₃N₄, at its (000-1) face, is 0.51 eV (11% of the latter layer's calculated gap) under the median of 2 laboratories' measurements. At the nitride's K centre (a dangling bond on Si with three N behind it), HSE06 had the neutral's spin on that Si, as measured, at 6 of 6 sites, and the measured negative U at 2 of 6 sites (with no value at 1). The mean of its two levels was 1.22 eV too low (27% of the gap). This is no independent check. "], "members": [{"member": "2 H", "note": "At mid-gap HSE06 has the charge +1 when bare, and +2 with the passivant. In HSE06's charge +5 the passivant has left the vacancy's neighbours, and bonds only to N247 and N268. That charge's energies and levels are those of the open vacancy with the passivant beside it. In HSE06's charge +3 the passivant has left the vacancy's neighbours, and bonds only to N284 and N271. That charge's energies and levels are those of the open vacancy with the passivant beside it. In HSE06's charge +2 the passivant has left the vacancy's neighbours, and bonds only to N284 and N285. That charge's energies and levels are those of the open vacancy with the passivant beside it. In HSE06's charge +1 the passivant has left the vacancy's neighbours, and bonds only to N284 and N285. That charge's energies and levels are those of the open vacancy with the passivant beside it. Bare: In HSE06 these atoms have left their sites in the clean stack, by up to 2.0 Å: in charge +3, +2, +1 and −1, Si213; in charge 0, Si205 and Si213. The energies and levels of such a charge include that rearrangement. Bare: In HSE06's charge +3 the defect's rebonding has left Si227 short of a bond, about 4 Å away and 4.2 Å into the amorphous Si₃N₄ from interface 2, the N face, (000-1), of GaN under Si₃N₄. A carrier on such an atom counts as staying at the defect, but the place given and the model of the images don't follow it there. With the passivant: In HSE06 these atoms have left their sites in the clean stack, by up to 1.9 Å: in charge +3, Si213; in charge +2 and +1, Si205 and Si213. The energies and levels of such a charge include that rearrangement.", "HSE06": 5.61, "HISS": 5.68, "r²SCAN": 5.51}, {"member": "F", "note": "At mid-gap HSE06 has the charge +1 when bare, and 0 with the passivant. Bare: In HSE06 these atoms have left their sites in the clean stack, by up to 2.0 Å: in charge +3, +2, +1 and −1, Si213; in charge 0, Si205 and Si213. The energies and levels of such a charge include that rearrangement. Bare: In HSE06's charge +3 the defect's rebonding has left Si227 short of a bond, about 4 Å away and 4.2 Å into the amorphous Si₃N₄ from interface 2, the N face, (000-1), of GaN under Si₃N₄. A carrier on such an atom counts as staying at the defect, but the place given and the model of the images don't follow it there. With the passivant: In HSE06 these atoms have left their sites in the clean stack, by up to 5.8 Å: in charge +2, F293 and Si205; in charge +1, Si213; in charge 0 and −1, F293 and Si213; in charge −2, F293, Si205 and Si213. The energies and levels of such a charge include that rearrangement. With the passivant: In HSE06's charge +2, +1, 0, −1 and −2 the stack has rebonded well beyond the defect, and an atom over 5 Å away has moved by over 1 Å. Its energy and levels include that rearrangement. With the passivant: In HSE06's charge −1 and −2 the F has bonded to Si216, 5.8 Å from the vacant site, and the vacancy keeps its own dangling bond on Si213. Those charges' energies and levels are those of the open vacancy with a fluoride beside it.", "HSE06": 4.92, "HISS": 5.21, "r²SCAN": 5.24}, {"member": "H", "note": "At mid-gap HSE06 has the charge +1 when bare, and +2 with the passivant. In HSE06's charge +2 the passivant has left the vacancy's neighbours, and bonds only to N284. That charge's energies and levels are those of the open vacancy with the passivant beside it. In HSE06's charge +1 the passivant has left the vacancy's neighbours, and bonds only to N284. That charge's energies and levels are those of the open vacancy with the passivant beside it. In HSE06's charge 0 the passivant has left the vacancy's neighbours, and bonds only to N284. That charge's energies and levels are those of the open vacancy with the passivant beside it. Bare: In HSE06 these atoms have left their sites in the clean stack, by up to 2.0 Å: in charge +3, +2, +1 and −1, Si213; in charge 0, Si205 and Si213. The energies and levels of such a charge include that rearrangement. Bare: In HSE06's charge +3 the defect's rebonding has left Si227 short of a bond, about 4 Å away and 4.2 Å into the amorphous Si₃N₄ from interface 2, the N face, (000-1), of GaN under Si₃N₄. A carrier on such an atom counts as staying at the defect, but the place given and the model of the images don't follow it there. With the passivant: In HSE06 these atoms have left their sites in the clean stack, by up to 1.9 Å: in charge +2, Si213; in charge +1 and 0, Si205 and Si213. The energies and levels of such a charge include that rearrangement. With the passivant: In HSE06's charge +2, +1 and 0 the stack has rebonded well beyond the defect, and an atom over 5 Å away has moved by over 1 Å. Its energy and levels include that rearrangement. With the passivant: In HSE06's charge +2, +1 and 0 the defect's rebonding has left Si213 short of a bond, about 4 Å away and 4.4 Å into the amorphous Si₃N₄ from interface 1, the Ga face, (0001), of GaN under Si₃N₄. In charge +1 an unpaired electron is centred there. A carrier on such an atom counts as staying at the defect, but the place given and the model of the images don't follow it there. "}]}, {"quantity": "the energy that passivation takes up, in eV, with atoms exchanged with their elements and the Fermi level at mid-gap in GaN", "methods_and_checks": ["Plane-wave PAW DFT, with waves that fade out about a cutoff of 510 eV and end at 561, the one k-point (¼, ¼, ¼) and 0.01 eV of Gaussian smearing. The meta-GGA r²SCAN and the screened hybrid HSE06 each relaxed all the atoms, at a fixed lattice. The learned potential PET-MAD proposed the forms. Each defect is in its lowest held charge, and a group such as OH is whole unless a note says otherwise. A layer's band edges are calculated apart, in the same functional on a k-mesh, and lined up by the potential at its inner atoms. They are the bulk material's, and lack a thin layer's confinement, though a monolayer's are those of the lone sheet. A crystal's have r²SCAN's shift from spin–orbit coupling, which nothing else has, and a glass's lie in the tails of its bands. Against 10 measured activation energies of H₂'s reaction with dangling bonds and of the H's loss, with zero-point terms, HSE06 was 0.35 eV off on average (16% of their size). That missed our marks, but beat predicting no change between like cases. The others' mean misses were: HISS 0.36 eV (17%), r²SCAN 0.39 eV (18%). At the Si and Ge of a channel, its barriers counted from H₂ in the gas were on average 0.33 eV too low (21%), and its energies to free an H atom 0.48 eV too high (18%). Some of the measured barriers count from H₂ dissolved in the oxide, which could move that first error by 0.1 eV (6%) either way. Those are all in Si, SiGe, SiC or SiO₂, and no other material's, passivant's or step's energy was checked. r²SCAN's anharmonic X–H stretches were on average 2.6% from 12 measured ones, some of them on free surfaces. That failed our check, as it did no better between like cases than predicting no change. Against 10 measured levels of dangling bonds at Si and SiC under SiO₂, HSE06 was 0.58 eV off on average (28% of the gap). That failed our check, as it did no better between like cases than predicting no change. On Si its +1/0 levels were on average 0.31 eV too low (28%), and its 0/−1 levels 0.13 eV too high (12%). On SiC those of a C adatom over a second-layer C, which may not be the measured centre, were 2.01 eV too high (62%). On the hollow site, which was tried afterwards, its +1/0 level was 0.43 eV too low (13%), and its 0/−1 level 0.92 eV too high (28%). Against 46 measured levels of main-group defects in bulk crystals, placed in the middle of such stacks' channels, HSE06 gave a value for 43, and was 0.13 eV off on average (7% of the gap). That missed our marks, but beat predicting no change between like cases. Against 24 measured levels of transition metals placed likewise, HSE06 was 0.18 eV off on average (13% of the gap). That passed our check. Against 9 measured levels in insulators, which are less surely assigned, HSE06 gave a value for 7, and was 0.54 eV off on average (8% of the insulator's calculated gap), mostly too low. That missed our marks, but beat predicting no change between like cases. Against 36 measured valence offsets at insulators, HSE06 was 0.73 eV off on average (36% of their size), mostly too low. That missed our marks, but beat predicting no change between like cases. HSE06's isotropic hyperfine couplings were a median of 22% from 9 measured ones. That missed our marks, but beat predicting no change between like cases. For Si₃N₄ on the polar faces of GaN, the HSE06 barrier for holes from amorphous Si₃N₄ into GaN, at its (0001) face, is 0.10 eV (23%) over the median of 4 laboratories' measurements, which span 1.6 eV. For Si₃N₄ on the polar faces of GaN, the HSE06 barrier for holes from GaN into amorphous Si₃N₄, at its (000-1) face, is 0.51 eV (11% of the latter layer's calculated gap) under the median of 2 laboratories' measurements. At the nitride's K centre (a dangling bond on Si with three N behind it), HSE06 had the neutral's spin on that Si, as measured, at 6 of 6 sites, and the measured negative U at 2 of 6 sites (with no value at 1). The mean of its two levels was 1.22 eV too low (27% of the gap). This is no independent check. "], "members": [{"member": "2 H", "note": "At mid-gap HSE06 has the charge +1 when bare, and +2 with the passivant. In HSE06's charge +5 the passivant has left the vacancy's neighbours, and bonds only to N247 and N268. That charge's energies and levels are those of the open vacancy with the passivant beside it. In HSE06's charge +3 the passivant has left the vacancy's neighbours, and bonds only to N284 and N271. That charge's energies and levels are those of the open vacancy with the passivant beside it. In HSE06's charge +2 the passivant has left the vacancy's neighbours, and bonds only to N284 and N285. That charge's energies and levels are those of the open vacancy with the passivant beside it. In HSE06's charge +1 the passivant has left the vacancy's neighbours, and bonds only to N284 and N285. That charge's energies and levels are those of the open vacancy with the passivant beside it. Bare: In HSE06 these atoms have left their sites in the clean stack, by up to 2.0 Å: in charge +3, +2, +1 and −1, Si213; in charge 0, Si205 and Si213. The energies and levels of such a charge include that rearrangement. Bare: In HSE06's charge +3 the defect's rebonding has left Si227 short of a bond, about 4 Å away and 4.2 Å into the amorphous Si₃N₄ from interface 2, the N face, (000-1), of GaN under Si₃N₄. A carrier on such an atom counts as staying at the defect, but the place given and the model of the images don't follow it there. With the passivant: In HSE06 these atoms have left their sites in the clean stack, by up to 1.9 Å: in charge +3, Si213; in charge +2 and +1, Si205 and Si213. The energies and levels of such a charge include that rearrangement.", "HSE06": -1.08, "HISS": -1.15, "r²SCAN": -0.85}, {"member": "F", "note": "At mid-gap HSE06 has the charge +1 when bare, and 0 with the passivant. Bare: In HSE06 these atoms have left their sites in the clean stack, by up to 2.0 Å: in charge +3, +2, +1 and −1, Si213; in charge 0, Si205 and Si213. The energies and levels of such a charge include that rearrangement. Bare: In HSE06's charge +3 the defect's rebonding has left Si227 short of a bond, about 4 Å away and 4.2 Å into the amorphous Si₃N₄ from interface 2, the N face, (000-1), of GaN under Si₃N₄. A carrier on such an atom counts as staying at the defect, but the place given and the model of the images don't follow it there. With the passivant: In HSE06 these atoms have left their sites in the clean stack, by up to 5.8 Å: in charge +2, F293 and Si205; in charge +1, Si213; in charge 0 and −1, F293 and Si213; in charge −2, F293, Si205 and Si213. The energies and levels of such a charge include that rearrangement. With the passivant: In HSE06's charge +2, +1, 0, −1 and −2 the stack has rebonded well beyond the defect, and an atom over 5 Å away has moved by over 1 Å. Its energy and levels include that rearrangement. With the passivant: In HSE06's charge −1 and −2 the F has bonded to Si216, 5.8 Å from the vacant site, and the vacancy keeps its own dangling bond on Si213. Those charges' energies and levels are those of the open vacancy with a fluoride beside it.", "HSE06": -4.15, "HISS": -4.56, "r²SCAN": -4.38}, {"member": "H", "note": "At mid-gap HSE06 has the charge +1 when bare, and +2 with the passivant. In HSE06's charge +2 the passivant has left the vacancy's neighbours, and bonds only to N284. That charge's energies and levels are those of the open vacancy with the passivant beside it. In HSE06's charge +1 the passivant has left the vacancy's neighbours, and bonds only to N284. That charge's energies and levels are those of the open vacancy with the passivant beside it. In HSE06's charge 0 the passivant has left the vacancy's neighbours, and bonds only to N284. That charge's energies and levels are those of the open vacancy with the passivant beside it. Bare: In HSE06 these atoms have left their sites in the clean stack, by up to 2.0 Å: in charge +3, +2, +1 and −1, Si213; in charge 0, Si205 and Si213. The energies and levels of such a charge include that rearrangement. Bare: In HSE06's charge +3 the defect's rebonding has left Si227 short of a bond, about 4 Å away and 4.2 Å into the amorphous Si₃N₄ from interface 2, the N face, (000-1), of GaN under Si₃N₄. A carrier on such an atom counts as staying at the defect, but the place given and the model of the images don't follow it there. With the passivant: In HSE06 these atoms have left their sites in the clean stack, by up to 1.9 Å: in charge +2, Si213; in charge +1 and 0, Si205 and Si213. The energies and levels of such a charge include that rearrangement. With the passivant: In HSE06's charge +2, +1 and 0 the stack has rebonded well beyond the defect, and an atom over 5 Å away has moved by over 1 Å. Its energy and levels include that rearrangement. With the passivant: In HSE06's charge +2, +1 and 0 the defect's rebonding has left Si213 short of a bond, about 4 Å away and 4.4 Å into the amorphous Si₃N₄ from interface 1, the Ga face, (0001), of GaN under Si₃N₄. In charge +1 an unpaired electron is centred there. A carrier on such an atom counts as staying at the defect, but the place given and the model of the images don't follow it there. "}]}, {"quantity": "the level +2/+1 with the passivant, in eV over the valence edge of GaN", "methods_and_checks": ["Plane-wave PAW DFT, with waves that fade out about a cutoff of 510 eV and end at 561, the one k-point (¼, ¼, ¼) and 0.01 eV of Gaussian smearing. The meta-GGA r²SCAN and the screened hybrid HSE06 each relaxed all the atoms, at a fixed lattice. The learned potential PET-MAD proposed the forms. Each defect is in its lowest held charge, and a group such as OH is whole unless a note says otherwise. A layer's band edges are calculated apart, in the same functional on a k-mesh, and lined up by the potential at its inner atoms. They are the bulk material's, and lack a thin layer's confinement, though a monolayer's are those of the lone sheet. A crystal's have r²SCAN's shift from spin–orbit coupling, which nothing else has, and a glass's lie in the tails of its bands. Against 10 measured activation energies of H₂'s reaction with dangling bonds and of the H's loss, with zero-point terms, HSE06 was 0.35 eV off on average (16% of their size). That missed our marks, but beat predicting no change between like cases. The others' mean misses were: HISS 0.36 eV (17%), r²SCAN 0.39 eV (18%). At the Si and Ge of a channel, its barriers counted from H₂ in the gas were on average 0.33 eV too low (21%), and its energies to free an H atom 0.48 eV too high (18%). Some of the measured barriers count from H₂ dissolved in the oxide, which could move that first error by 0.1 eV (6%) either way. Those are all in Si, SiGe, SiC or SiO₂, and no other material's, passivant's or step's energy was checked. r²SCAN's anharmonic X–H stretches were on average 2.6% from 12 measured ones, some of them on free surfaces. That failed our check, as it did no better between like cases than predicting no change. Against 10 measured levels of dangling bonds at Si and SiC under SiO₂, HSE06 was 0.58 eV off on average (28% of the gap). That failed our check, as it did no better between like cases than predicting no change. On Si its +1/0 levels were on average 0.31 eV too low (28%), and its 0/−1 levels 0.13 eV too high (12%). On SiC those of a C adatom over a second-layer C, which may not be the measured centre, were 2.01 eV too high (62%). On the hollow site, which was tried afterwards, its +1/0 level was 0.43 eV too low (13%), and its 0/−1 level 0.92 eV too high (28%). Against 46 measured levels of main-group defects in bulk crystals, placed in the middle of such stacks' channels, HSE06 gave a value for 43, and was 0.13 eV off on average (7% of the gap). That missed our marks, but beat predicting no change between like cases. Against 24 measured levels of transition metals placed likewise, HSE06 was 0.18 eV off on average (13% of the gap). That passed our check. Against 9 measured levels in insulators, which are less surely assigned, HSE06 gave a value for 7, and was 0.54 eV off on average (8% of the insulator's calculated gap), mostly too low. That missed our marks, but beat predicting no change between like cases. Against 36 measured valence offsets at insulators, HSE06 was 0.73 eV off on average (36% of their size), mostly too low. That missed our marks, but beat predicting no change between like cases. HSE06's isotropic hyperfine couplings were a median of 22% from 9 measured ones. That missed our marks, but beat predicting no change between like cases. For Si₃N₄ on the polar faces of GaN, the HSE06 barrier for holes from amorphous Si₃N₄ into GaN, at its (0001) face, is 0.10 eV (23%) over the median of 4 laboratories' measurements, which span 1.6 eV. For Si₃N₄ on the polar faces of GaN, the HSE06 barrier for holes from GaN into amorphous Si₃N₄, at its (000-1) face, is 0.51 eV (11% of the latter layer's calculated gap) under the median of 2 laboratories' measurements. At the nitride's K centre (a dangling bond on Si with three N behind it), HSE06 had the neutral's spin on that Si, as measured, at 6 of 6 sites, and the measured negative U at 2 of 6 sites (with no value at 1). The mean of its two levels was 1.22 eV too low (27% of the gap). This is no independent check. "], "members": [{"member": "2 H", "note": "In HSE06's charge +5 the passivant has left the vacancy's neighbours, and bonds only to N247 and N268. That charge's energies and levels are those of the open vacancy with the passivant beside it. In HSE06's charge +3 the passivant has left the vacancy's neighbours, and bonds only to N284 and N271. That charge's energies and levels are those of the open vacancy with the passivant beside it. In HSE06's charge +2 the passivant has left the vacancy's neighbours, and bonds only to N284 and N285. That charge's energies and levels are those of the open vacancy with the passivant beside it. In HSE06's charge +1 the passivant has left the vacancy's neighbours, and bonds only to N284 and N285. That charge's energies and levels are those of the open vacancy with the passivant beside it. Bare: In HSE06 these atoms have left their sites in the clean stack, by up to 2.0 Å: in charge +3, +2, +1 and −1, Si213; in charge 0, Si205 and Si213. The energies and levels of such a charge include that rearrangement. Bare: In HSE06's charge +3 the defect's rebonding has left Si227 short of a bond, about 4 Å away and 4.2 Å into the amorphous Si₃N₄ from interface 2, the N face, (000-1), of GaN under Si₃N₄. A carrier on such an atom counts as staying at the defect, but the place given and the model of the images don't follow it there. With the passivant: In HSE06 these atoms have left their sites in the clean stack, by up to 1.9 Å: in charge +3, Si213; in charge +2 and +1, Si205 and Si213. The energies and levels of such a charge include that rearrangement.", "HSE06": 1.86, "HISS": 2.29, "TASK": 1.59, "r²SCAN": 1.42}, {"member": "F", "note": "In HSE06 these two charges are never the lowest together. Bare: In HSE06 these atoms have left their sites in the clean stack, by up to 2.0 Å: in charge +3, +2, +1 and −1, Si213; in charge 0, Si205 and Si213. The energies and levels of such a charge include that rearrangement. Bare: In HSE06's charge +3 the defect's rebonding has left Si227 short of a bond, about 4 Å away and 4.2 Å into the amorphous Si₃N₄ from interface 2, the N face, (000-1), of GaN under Si₃N₄. A carrier on such an atom counts as staying at the defect, but the place given and the model of the images don't follow it there. With the passivant: In HSE06 these atoms have left their sites in the clean stack, by up to 5.8 Å: in charge +2, F293 and Si205; in charge +1, Si213; in charge 0 and −1, F293 and Si213; in charge −2, F293, Si205 and Si213. The energies and levels of such a charge include that rearrangement. With the passivant: In HSE06's charge +2, +1, 0, −1 and −2 the stack has rebonded well beyond the defect, and an atom over 5 Å away has moved by over 1 Å. Its energy and levels include that rearrangement. With the passivant: In HSE06's charge −1 and −2 the F has bonded to Si216, 5.8 Å from the vacant site, and the vacancy keeps its own dangling bond on Si213. Those charges' energies and levels are those of the open vacancy with a fluoride beside it."}, {"member": "H", "note": "In HSE06's charge +2 the passivant has left the vacancy's neighbours, and bonds only to N284. That charge's energies and levels are those of the open vacancy with the passivant beside it. In HSE06's charge +1 the passivant has left the vacancy's neighbours, and bonds only to N284. That charge's energies and levels are those of the open vacancy with the passivant beside it. In HSE06's charge 0 the passivant has left the vacancy's neighbours, and bonds only to N284. That charge's energies and levels are those of the open vacancy with the passivant beside it. Bare: In HSE06 these atoms have left their sites in the clean stack, by up to 2.0 Å: in charge +3, +2, +1 and −1, Si213; in charge 0, Si205 and Si213. The energies and levels of such a charge include that rearrangement. Bare: In HSE06's charge +3 the defect's rebonding has left Si227 short of a bond, about 4 Å away and 4.2 Å into the amorphous Si₃N₄ from interface 2, the N face, (000-1), of GaN under Si₃N₄. A carrier on such an atom counts as staying at the defect, but the place given and the model of the images don't follow it there. With the passivant: In HSE06 these atoms have left their sites in the clean stack, by up to 1.9 Å: in charge +2, Si213; in charge +1 and 0, Si205 and Si213. The energies and levels of such a charge include that rearrangement. With the passivant: In HSE06's charge +2, +1 and 0 the stack has rebonded well beyond the defect, and an atom over 5 Å away has moved by over 1 Å. Its energy and levels include that rearrangement. With the passivant: In HSE06's charge +2, +1 and 0 the defect's rebonding has left Si213 short of a bond, about 4 Å away and 4.4 Å into the amorphous Si₃N₄ from interface 1, the Ga face, (0001), of GaN under Si₃N₄. In charge +1 an unpaired electron is centred there. A carrier on such an atom counts as staying at the defect, but the place given and the model of the images don't follow it there. "}]}, {"quantity": "the level +1/0 with the passivant, in eV over the valence edge of GaN", "methods_and_checks": ["Plane-wave PAW DFT, with waves that fade out about a cutoff of 510 eV and end at 561, the one k-point (¼, ¼, ¼) and 0.01 eV of Gaussian smearing. The meta-GGA r²SCAN and the screened hybrid HSE06 each relaxed all the atoms, at a fixed lattice. The learned potential PET-MAD proposed the forms. Each defect is in its lowest held charge, and a group such as OH is whole unless a note says otherwise. A layer's band edges are calculated apart, in the same functional on a k-mesh, and lined up by the potential at its inner atoms. They are the bulk material's, and lack a thin layer's confinement, though a monolayer's are those of the lone sheet. A crystal's have r²SCAN's shift from spin–orbit coupling, which nothing else has, and a glass's lie in the tails of its bands. Against 10 measured activation energies of H₂'s reaction with dangling bonds and of the H's loss, with zero-point terms, HSE06 was 0.35 eV off on average (16% of their size). That missed our marks, but beat predicting no change between like cases. The others' mean misses were: HISS 0.36 eV (17%), r²SCAN 0.39 eV (18%). At the Si and Ge of a channel, its barriers counted from H₂ in the gas were on average 0.33 eV too low (21%), and its energies to free an H atom 0.48 eV too high (18%). Some of the measured barriers count from H₂ dissolved in the oxide, which could move that first error by 0.1 eV (6%) either way. Those are all in Si, SiGe, SiC or SiO₂, and no other material's, passivant's or step's energy was checked. r²SCAN's anharmonic X–H stretches were on average 2.6% from 12 measured ones, some of them on free surfaces. That failed our check, as it did no better between like cases than predicting no change. Against 10 measured levels of dangling bonds at Si and SiC under SiO₂, HSE06 was 0.58 eV off on average (28% of the gap). That failed our check, as it did no better between like cases than predicting no change. On Si its +1/0 levels were on average 0.31 eV too low (28%), and its 0/−1 levels 0.13 eV too high (12%). On SiC those of a C adatom over a second-layer C, which may not be the measured centre, were 2.01 eV too high (62%). On the hollow site, which was tried afterwards, its +1/0 level was 0.43 eV too low (13%), and its 0/−1 level 0.92 eV too high (28%). Against 46 measured levels of main-group defects in bulk crystals, placed in the middle of such stacks' channels, HSE06 gave a value for 43, and was 0.13 eV off on average (7% of the gap). That missed our marks, but beat predicting no change between like cases. Against 24 measured levels of transition metals placed likewise, HSE06 was 0.18 eV off on average (13% of the gap). That passed our check. Against 9 measured levels in insulators, which are less surely assigned, HSE06 gave a value for 7, and was 0.54 eV off on average (8% of the insulator's calculated gap), mostly too low. That missed our marks, but beat predicting no change between like cases. Against 36 measured valence offsets at insulators, HSE06 was 0.73 eV off on average (36% of their size), mostly too low. That missed our marks, but beat predicting no change between like cases. HSE06's isotropic hyperfine couplings were a median of 22% from 9 measured ones. That missed our marks, but beat predicting no change between like cases. For Si₃N₄ on the polar faces of GaN, the HSE06 barrier for holes from amorphous Si₃N₄ into GaN, at its (0001) face, is 0.10 eV (23%) over the median of 4 laboratories' measurements, which span 1.6 eV. For Si₃N₄ on the polar faces of GaN, the HSE06 barrier for holes from GaN into amorphous Si₃N₄, at its (000-1) face, is 0.51 eV (11% of the latter layer's calculated gap) under the median of 2 laboratories' measurements. At the nitride's K centre (a dangling bond on Si with three N behind it), HSE06 had the neutral's spin on that Si, as measured, at 6 of 6 sites, and the measured negative U at 2 of 6 sites (with no value at 1). The mean of its two levels was 1.22 eV too low (27% of the gap). This is no independent check. "], "members": [{"member": "F", "note": "In HSE06 these two charges are never the lowest together. Bare: In HSE06 these atoms have left their sites in the clean stack, by up to 2.0 Å: in charge +3, +2, +1 and −1, Si213; in charge 0, Si205 and Si213. The energies and levels of such a charge include that rearrangement. Bare: In HSE06's charge +3 the defect's rebonding has left Si227 short of a bond, about 4 Å away and 4.2 Å into the amorphous Si₃N₄ from interface 2, the N face, (000-1), of GaN under Si₃N₄. A carrier on such an atom counts as staying at the defect, but the place given and the model of the images don't follow it there. With the passivant: In HSE06 these atoms have left their sites in the clean stack, by up to 5.8 Å: in charge +2, F293 and Si205; in charge +1, Si213; in charge 0 and −1, F293 and Si213; in charge −2, F293, Si205 and Si213. The energies and levels of such a charge include that rearrangement. With the passivant: In HSE06's charge +2, +1, 0, −1 and −2 the stack has rebonded well beyond the defect, and an atom over 5 Å away has moved by over 1 Å. Its energy and levels include that rearrangement. With the passivant: In HSE06's charge −1 and −2 the F has bonded to Si216, 5.8 Å from the vacant site, and the vacancy keeps its own dangling bond on Si213. Those charges' energies and levels are those of the open vacancy with a fluoride beside it.", "r²SCAN": 0.5}, {"member": "H", "note": "In HSE06's charge +2 the passivant has left the vacancy's neighbours, and bonds only to N284. That charge's energies and levels are those of the open vacancy with the passivant beside it. In HSE06's charge +1 the passivant has left the vacancy's neighbours, and bonds only to N284. That charge's energies and levels are those of the open vacancy with the passivant beside it. In HSE06's charge 0 the passivant has left the vacancy's neighbours, and bonds only to N284. That charge's energies and levels are those of the open vacancy with the passivant beside it. Bare: In HSE06 these atoms have left their sites in the clean stack, by up to 2.0 Å: in charge +3, +2, +1 and −1, Si213; in charge 0, Si205 and Si213. The energies and levels of such a charge include that rearrangement. Bare: In HSE06's charge +3 the defect's rebonding has left Si227 short of a bond, about 4 Å away and 4.2 Å into the amorphous Si₃N₄ from interface 2, the N face, (000-1), of GaN under Si₃N₄. A carrier on such an atom counts as staying at the defect, but the place given and the model of the images don't follow it there. With the passivant: In HSE06 these atoms have left their sites in the clean stack, by up to 1.9 Å: in charge +2, Si213; in charge +1 and 0, Si205 and Si213. The energies and levels of such a charge include that rearrangement. With the passivant: In HSE06's charge +2, +1 and 0 the stack has rebonded well beyond the defect, and an atom over 5 Å away has moved by over 1 Å. Its energy and levels include that rearrangement. With the passivant: In HSE06's charge +2, +1 and 0 the defect's rebonding has left Si213 short of a bond, about 4 Å away and 4.4 Å into the amorphous Si₃N₄ from interface 1, the Ga face, (0001), of GaN under Si₃N₄. In charge +1 an unpaired electron is centred there. A carrier on such an atom counts as staying at the defect, but the place given and the model of the images don't follow it there. "}]}]}